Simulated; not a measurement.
{"formula": "Fr2TcBr6", "space_group": "Fm-3m", "property": "magnetocrystalline anisotropy and orbital moments", "method": {"name": "r²SCAN with spin–orbit coupling, in the projected form, by second variation", "program": "dft", "known_error": "On insulators with first-row d³ or high-spin d⁵ ions in our tests, it missed the measured anisotropy by up to 0.35 meV per magnetic atom. On eight of those in the DFT code, second variation missed by up to 0.13 meV, which was half of that crystal's measured value, and gave the wrong sign for one with a tiny anisotropy. r²SCAN has no unique form for spins that can tilt. On 60 random magnets with small cells, in the DFT code but with older PAW data and coarser k-meshes, the spin–orbit part in its multicollinear form, which we trust less, differed from the projected form's by a median of 21%, and had the other sign for 6. In the projected form, second variation came within 10% of self-consistent runs for 56 of the 58 of those that had both."}, "notes": ["With so heavy an element, second variation can be a third off a self-consistent result.", "With 4d and 5d ions we have set three insulators against measurements, whose sizes are uncertain by a factor of two or three. For SrRu₂O₆ and NaOsO₃ r²SCAN gave the measured easy axis, but a smaller size, by up to about five times, or fifteen with canting left out. For (NH₄)₂ReF₆, with rubidium standing in for its ammonium, it gave about twice the size that a powder's susceptibility suggests, and the other sign.", "The anisotropy is for 0 K, and includes the dipolar energy. We haven't tested the orbital moments against measurements.", "The remaining notes are on the crystal's structure and ground state.", "Nearly all the compounds of Fr from which the hull is built are copies of like elements' compounds, so a missing competing phase is likelier than usual.", "Without a U, the gap in r²SCAN+rVV10 of a compound with moments on an open d shell can be several times too narrow.", "r²SCAN+rVV10 can choose the wrong magnetic order, or give one to a crystal that really has none."], "values": {"anisotropy_constant_MJ_per_m3": 0.023, "anisotropy_energy_meV_per_magnetic_atom": 0.045, "easy_axis": "c", "direction_is_clear_of_the_known_error": false, "orbital_moments_μB": {"spins along c": {"Tc": 0.034, "Br": 0.003}, "spins along a": {"Tc": 0.034, "Br": 0.003}}}, "structure": {"cell": {"a": 10.757}, "sites": [["Fr", "8c", 0.25, 0.25, 0.25], ["Tc", "4a", 0, 0, 0], ["Br", "24e", 0.235, 0, 0]], "relaxed_in": "r²SCAN+rVV10", "starting_structure": "a guess, made by putting other elements into another crystal's structure, with its cell estimated from like compounds, by learned potentials and a fit to DFT's volumes"}, "ground_state": {"method": "r²SCAN+rVV10", "program": "dft", "energy_above_hull_meV_per_atom": 0, "magnetic_order": "antiferromagnetic"}, "notes_on_the_results": {"notes": ["In the calculated order, spins are opposed in 2/3 of the Tc–Tc pairs at 7.61 Å and in none at 10.76 Å. The real crystal's pattern can be another.", "Spin–orbit coupling is added to the collinear state by second variation. In r²SCAN the spin moments within atomic spheres are Tc ±2.22, Br ±0.03 μB. Without spin–orbit coupling, and on a rough k-mesh, the gap is about 2.0 eV.", "The easy axis comes out as c. Spins at right angles to it, along a, cost 0.045 meV per magnetic atom more, so K = 0.0229 MJ/m³, to within about 0.0012 from the k-points and their smearing. K is less than semilocal functionals usually miss by in an insulator, so which direction is easier isn't settled. The order has less symmetry than the crystal, and this is for the domain whose spins are reversed by the shortest step along [011] and kept by that along [110].", "In meV per magnetic atom, the energy along a less that along c is made of +0.050 from spin–orbit coupling in second variation and −0.005 from the dipolar fields between the atoms (without a sample's shape). Half the change in each element's spin–orbit energy is Fr +0.036, Tc +0.010, Br +0.001. That splits what two elements cause together equally between them, and would add up to the first part if second order were exact.", "Orbital moments are means over a site's atoms, projected on orthogonalised (Löwdin) atomic orbitals, in second variation, and positive where parallel to the atom's spin.", "The dipolar part is summed over the spin density of the run without spin–orbit coupling. It leaves out each atom's field on itself, taking an atom to be all the points that lie nearest to it.", "In its projected form, r²SCAN sees the spin density only along the direction that is being tested, so a tilt of the spins away from that direction has no exchange field.", "The finest k-mesh has 216 points, with a smearing of 0.05 eV. The directions are compared by their free energies at that smearing. The PAW data and the cutoff, of 528 eV, are the defaults of the DFT code."]}, "run_times": {"this_property": ["r²SCAN single point (18 atoms, 3×3×3 k-mesh, spin-polarised): 10 s on 8 vCPUs (Intel Xeon).", "NumPy and SciPy, dipolar sum over the spin density: 12 s on 8 vCPUs (Intel Xeon).", "r²SCAN single point with force-theorem magnetic anisotropy, continued from the converged state (18 atoms, 3×3×3 k-mesh, 6×6×6 k-mesh for the non-self-consistent bands, spin-polarised): 1.7 min on 8 vCPUs (Intel Xeon).", "Together these used 16 vCPU-minutes."]}}